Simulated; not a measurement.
{"formula": "La2ZnTiO6", "space_group": "P2_1/c", "property": "Seebeck coefficient against doping and temperature", "of": {"carriers": "holes"}, "method": {"name": "Boltzmann equation at a constant relaxation time, on r²SCAN's bands with spin–orbit coupling", "program": "The DFT code and BoltzTraP2 26.3.1"}, "notes": ["BoltzTraP2 interpolated the bands from 249 k-points that symmetry leaves distinct, and misses further points near the edges by about 1 meV.", "Each mass is that of one parabolic band with as many holes and the same conductivity or Seebeck coefficient.", "The values without an axis are for grains of all orientations side by side. In so low a symmetry the axes are the conductivity's principal ones, which are found anew at each doping and temperature.", "While one sign of carrier conducts, the coefficient depends on how the relaxation time changes with energy, and not on its length. The second set of values has scattering in proportion to the density of states, which in doped crystals missed measurements by more, nearly always falling short, and sometimes had the wrong sign.", "Doping only moves the Fermi level in the static crystal's bands, which is crude at 10²¹ per cm³. Phonon drag and polarons are left out, and whether the crystal can be so doped or so heated isn't calculated.", "The remaining notes are on the crystal's structure and ground state.", "In a wide-gap oxide of Ti, V, Nb, Ta, Mo or W, the gap in r²SCAN is typically 0 to 15% below the measured edge of absorption, by our tests."], "caution": "Some of these results are doubtful; see the notes after them.", "structure": {"cell": {"a": 5.568, "b": 5.629, "c": 9.651, "beta": 125.17}, "sites": [["La", "4e", 0.2572, 0.0387, 0.7492], ["Zn", "2a", 0, 0, 0], ["Ti", "2d", 0.5, 0, 0.5], ["O", "4e", 0.1773, 0.0205, 0.2588], ["O", "4e", 0.2628, 0.7023, 0.0421], ["O", "4e", 0.3433, 0.2192, 0.0446]], "relaxed_in": "r²SCAN", "starting_structure": "a measured one from the Crystallography Open Database"}, "values": {"net_doping_per_cm3": [1e+18, 1e+19, 1e+20, 1e+21], "seebeck_coefficient_microvolt_per_K": {"300 K": [605, 410, 240, 112], "600 K": [757, 559, 365, 190], "900 K": [819, 620, 423, 233]}, "seebeck_coefficient_with_scattering_by_density_of_states_microvolt_per_K": {"300 K": [462, 268, 102, 30], "600 K": [617, 419, 229, 85], "900 K": [706, 508, 313, 140]}, "seebeck_coefficient_by_axis_microvolt_per_K": {"best conducting": {"300 K": [608, 414, 239, 99], "600 K": [746, 548, 353, 177], "900 K": [807, 609, 412, 222]}, "second": {"300 K": [618, 423, 250, 108], "600 K": [756, 558, 362, 183], "900 K": [812, 613, 416, 224]}, "third": {"300 K": [575, 382, 222, 149], "600 K": [783, 585, 394, 226], "900 K": [848, 650, 453, 262]}}, "conductivity_over_relaxation_time_1e18_per_ohm_m_s": {"300 K": [0.02, 0.2, 1.9, 15], "600 K": [0.014, 0.14, 1.4, 12], "900 K": [0.011, 0.11, 1.1, 10]}, "conductivity_over_relaxation_time_by_axis_1e18_per_ohm_m_s": {"best conducting": {"300 K": [0.027, 0.27, 2.6, 20], "600 K": [0.019, 0.19, 1.8, 16], "900 K": [0.014, 0.14, 1.4, 12]}, "second": {"300 K": [0.02, 0.2, 2.0, 17], "600 K": [0.015, 0.15, 1.5, 13], "900 K": [0.012, 0.12, 1.2, 11]}, "third": {"300 K": [0.013, 0.12, 1.0, 8.3], "600 K": [0.009, 0.09, 0.89, 8.5], "900 K": [0.0081, 0.081, 0.81, 7.9]}}, "fermi_level_below_the_valence_band_top_eV": {"300 K": [-0.1, -0.04, 0.03, 0.12], "600 K": [-0.3, -0.18, -0.05, 0.08], "900 K": [-0.52, -0.34, -0.16, 0.03]}, "conductivity_mass_in_electron_masses": {"300 K": [1.4, 1.4, 1.5, 1.9], "600 K": [2.0, 2.0, 2.0, 2.3], "900 K": [2.5, 2.5, 2.5, 2.7]}, "seebeck_mass_in_electron_masses": {"300 K": [2.4, 2.4, 2.9, 4.1], "600 K": [3.8, 3.9, 3.9, 4.4], "900 K": [4.1, 4.1, 4.2, 4.2]}, "highest_power_factor_over_relaxation_time_1e10_W_per_m_K2_s": {"300 K": 19, "600 K": 45, "900 K": 56}, "doping_at_that_power_factor_per_cm3": {"300 K": 1e+21, "600 K": 1e+21, "900 K": 1e+21}, "seebeck_coefficient_at_that_power_factor_microvolt_per_K": {"300 K": 112, "600 K": 190, "900 K": 233}, "gap_of_these_bands_eV": 3.36}, "ground_state": {"method": "r²SCAN", "program": "dft", "energy_above_hull_meV_per_atom": 0, "magnetic_order": "none"}, "notes_on_the_results": {"notes": ["The bands have a gap of 3.36 eV, against a gap of 3.36 eV without spin–orbit coupling. r²SCAN puts empty f bands too low and filled ones too high, so these results would be unreliable if the narrow f bands of La lay near a band edge, which this calculation doesn't tell.", "Within 0.3 eV of their top, the valence bands have maxima at the zone-boundary point k = (0.5, 0, 0) (one valley), at the zone-boundary point k = (0.5, 0, 0) (one valley, 0.10 eV lower), at the zone-boundary point k = (0, 0.5, 0.5) (one valley, shared by 2 bands, 0.16 eV lower), at the zone-boundary point k = (0.5, 0, 0) (one valley, 0.24 eV lower) and further off at other points. Here k is in the reciprocal axes of the conventional cell. Valleys with a barrier of under 15 meV between them count as one.", "The highest power factor is sought among the dopings of 10¹⁷ to 10²¹ per cm³ that give the coefficient the carriers' own sign, and leave the Fermi level within 0.5 eV of the gap. At 300, 600 and 900 K it is still rising at one of those limits."], "on_the_method": {"known_error": "In our only tests with gaps over 1 eV in r²SCAN, on three oxides and TiCoSb, whose gaps reach 2.2 eV, it fell short of all 14 measured coefficients, typically by a third."}}, "run_times": {"this_property": ["r²SCAN+SOC single point with band energies, 4 runs (20 atoms, 36 k-points): from 24 s (bands at 20 k-points) to 81 s (bands at 109 k-points) on 16 vCPUs (AMD EPYC), summing to 3.3 min.", "BoltzTraP2, band interpolation and Boltzmann transport (20 atoms, 17 bands, 249 irreducible k-points): 6 s on 4 vCPUs (AMD EPYC).", "BoltzTraP2, band interpolation and search for valleys (20 atoms, 17 bands, 249 irreducible k-points): 3 s on 4 vCPUs (AMD EPYC).", "Together these used 54 vCPU-minutes."]}}